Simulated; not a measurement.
{"formula": "C16H13NO7Zn", "space_group": "P-1", "property": "Bader charges", "method": {"name": "r²SCAN+rVV10, with Bader's analysis of the density", "program": "our DFT code", "known_error": "In our tests on over 100 crystals, our DFT code's and VASP's mean charges of an element differed by 0.01 e in the median, and by about 0.3 e at most, in perchlorates, where our DFT code's match a calculation with all the electrons."}, "notes": ["Sites are numbered by element in the order of the structure's list, and are given only where an element's atoms differ by 0.05 e or more.", "A Bader charge is not an oxidation state: in a salt it's usually smaller, and in an alloy it also counts how the atoms share the space.", "Our own script averages the atoms' charges, and gives any maximum of the density on a bond between two like atoms of a non-metal or metalloid to those atoms.", "The remaining notes are on the crystal's structure and ground state.", "The gap in r²SCAN+rVV10 is typically 20 to 30% too narrow, by our tests."], "structure": {"cell": {"a": 7.724, "b": 9.699, "c": 10.425, "alpha": 98.03, "beta": 94.03, "gamma": 113.55}, "sites": [["N", "2i", 0.1599, 0.3942, 0.1984], ["H", "2i", 0.0442, 0.5294, 0.3059], ["H", "2i", 0.0649, 0.1054, 0.8999], ["H", "2i", 0.1113, 0.8792, 0.2775], ["H", "2i", 0.1614, 0.1133, 0.7731], ["H", "2i", 0.1494, 0.6035, 0.1705], ["H", "2i", 0.1582, 0.4379, 0.5354], ["H", "2i", 0.2793, 0.9564, 0.0592], ["H", "2i", 0.2633, 0.4444, 0.8806], ["H", "2i", 0.3322, 0.9756, 0.3381], ["H", "2i", 0.3218, 0.2081, 0.2555], ["H", "2i", 0.4091, 0.6799, 0.2969], ["H", "2i", 0.4497, 0.1089, 0.8753], ["H", "2i", 0.4552, 0.3586, 0.9666], ["Zn", "2i", 0.1654, 0.8898, 0.5266], ["C", "2i", 0.0517, 0.2555, 0.1174], ["C", "2i", 0.0647, 0.4984, 0.2047], ["C", "2i", 0.1186, 0.5935, 0.8839], ["C", "2i", 0.1249, 0.7362, 0.934], ["C", "2i", 0.244, 0.1996, 0.5644], ["C", "2i", 0.2783, 0.8461, 0.0209], ["C", "2i", 0.2679, 0.5558, 0.9195], ["C", "2i", 0.296, 0.4721, 0.5925], ["C", "2i", 0.3421, 0.4373, 0.2656], ["C", "2i", 0.3409, 0.7429, 0.6142], ["C", "2i", 0.3634, 0.3638, 0.6169], ["C", "2i", 0.4098, 0.328, 0.2897], ["C", "2i", 0.4238, 0.6659, 0.0052], ["C", "2i", 0.4289, 0.809, 0.0561], ["C", "2i", 0.4101, 0.626, 0.6411], ["C", "2i", 0.4574, 0.5921, 0.312], ["O", "2i", 0.0843, 0.153, 0.8225], ["O", "2i", 0.1114, 0.1625, 0.4716], ["O", "2i", 0.0975, 0.1481, 0.0916], ["O", "2i", 0.1658, 0.6969, 0.5667], ["O", "2i", 0.2157, 0.8842, 0.3423], ["O", "2i", 0.2842, 0.1027, 0.6169], ["O", "2i", 0.4499, 0.8827, 0.635]], "relaxed_in": "r²SCAN+rVV10", "starting_structure": "a measured one from the Crystallography Open Database"}, "values": {"mean_charges_e": {"N": -1.29, "H": 0.26, "Zn": 1.4, "C": 0.33, "O": -1.26}, "charges_of_unlike_sites_e": {"H1": 0.09, "H2": 0.63, "H3": 0.65, "H4": 0.61, "H5": 0.08, "H6": 0.12, "H7": 0.09, "H8": 0.08, "H9": 0.66, "H10": 0.13, "H11": 0.1, "H12": 0.06, "H13": 0.06, "C1": 1.46, "C2": 0.32, "C3": -0.04, "C4": -0.04, "C5": 1.68, "C6": -0.02, "C7": -0.01, "C8": -0.02, "C9": 0.4, "C10": 1.68, "C11": -0.01, "C12": 0.01, "C13": -0.04, "C14": -0.03, "C15": 0.0, "C16": -0.02, "O1": -1.23, "O2": -1.28, "O3": -1.25, "O4": -1.24, "O5": -1.27, "O6": -1.25, "O7": -1.28}, "mean_basin_volumes_Å3": {"N": 11.6, "H": 4.7, "Zn": 10.7, "C": 9.1, "O": 17.1}}, "ground_state": {"method": "r²SCAN+rVV10", "program": "our DFT code", "energy_above_hull_meV_per_atom": 160, "magnetic_order": "none"}, "notes_on_the_results": {"notes": ["The remaining notes are on the crystal's structure and ground state.", "Its volume ends 6% smaller than in the measured structure from which it began. The calculation leaves out thermal and zero-point expansion."]}, "run_times": {"this_property": ["Our DFT code, r²SCAN+rVV10 single point with Bader charges (76 atoms, 60 k-points): 57 s on 16 vCPUs (AMD EPYC)."]}}